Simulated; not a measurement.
{"formula": "Zr5FeSb3", "space_group": "P6_3/mcm", "property": "magnetic moments under pressure", "method": {"name": "r²SCAN, from cells of slightly less and more volume with the shape and atoms relaxed, at 0 K", "program": "dft", "known_error": "In our tests of r²SCAN on three strongly magnetic metals, the net moment's fall with pressure was within 12% of the measured one in two of them, but three times too small in YFe₂, and in 29 crystals whose d ln m/d ln V was 1 or more, another meta-GGA found no magnetic order in half, and typically differed by a factor of two in the rest."}, "notes": ["The values leave out spin–orbit coupling.", "The remaining notes are on the crystal's structure and ground state.", "r²SCAN puts the magnetic metals Cr, Fe and Co too low in energy beside many of their compounds, so one that has been made can seem unstable, most of all where that element is among its competing phases.", "A non-collinear magnetic order, of which none was calculated, may be lower.", "r²SCAN can give a metal moments that are too large, or that the real one lacks, and can choose the wrong order."], "caution": "The crystal's structure or ground state is in some doubt; see the notes after the results.", "values": {"log_moment_slope_with_log_volume": 1.02, "hydrostatic_bulk_modulus_GPa": 119}, "structure": {"cell": {"a": 8.648, "c": 5.8}, "sites": [["Zr", "4d", "1/3", "2/3", 0], ["Zr", "6g", 0.2626, 0, 0.25], ["Fe", "2b", 0, 0, 0], ["Sb", "6g", 0.615, 0, 0.25]], "relaxed_in": "r²SCAN", "starting_structure": "a calculated one from the Materials Project"}, "ground_state": {"method": "r²SCAN", "program": "dft", "energy_above_hull_meV_per_atom": 19, "magnetic_order": "antiferromagnetic"}, "notes_on_the_results": {"notes": ["With 2% less and more volume (steps of 0.02 in ln V), and the shape and atoms relaxed, in the same magnetic order, the pressure changes by +2.49 and −2.28 GPa, which is a bulk modulus of 119 GPa. Each 1% of volume changes a by 0.33% and c by 0.35%.", "The integral of the spin density's size, which is 0.36 μB per atom, changes by −2.08% when squeezed and by +2.01% when stretched, so d ln m/d ln V is 1.02.", "The remaining notes are on the crystal's structure and ground state.", "In its magnetic order, a distortion shifts atoms by up to 0.08 Å, which is averaged out in the structure that is given."]}, "run_times": {"this_property": ["r²SCAN relaxation in a fixed cell, 6 runs (36 atoms, 144 k-points, spin-polarised): from 4.5 min (1 step) to 8.2 min (4 steps) on 16 vCPUs (AMD EPYC), summing to 42 min."]}}